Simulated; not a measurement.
{"pair": "I–Pt", "atomic_numbers": [53, 78], "series": ["Short-range repulsion between I and another atom", "Short-range repulsion between Pt and another atom"], "about": "The energy of two neutral atoms as they're pushed together, over that of the separate atoms in the same method. It sets how an ion scatters and slows in plasma etching, sputtering and implantation. Each value is that of the lowest electronic state found with the nuclei at rest. A real collision can be too fast to stay in that state, and can eject electrons, and in a solid the neighbours change the last few eV.", "method": "All-electron calculations in PySCF, spin-unrestricted, with scalar relativity (spin-free X2C), Gaussian nuclei, density fitting and no spin–orbit coupling. The basis is Dyall's uncontracted all-electron triple-zeta one, to which we added even-tempered diffuse functions, and d and f functions in its gaps. It has no counterpoise correction. Of the functionals, r²SCAN is the main one, and only ωB97M-V has a term for dispersion.", "search": "At each distance r²SCAN searched the spins and the numbers of filled σ, π, δ and φ orbitals, in the like double-zeta basis, with real orbitals and the symmetry C2v. It moved one electron at a time, tried the neighbouring distances' configurations and orbitals, and tried opposite spins on the two atoms. The other methods ranked up to twelve of its configurations within 2 eV of its lowest, in that basis. Its own lowest few and each of theirs were then run in the triple-zeta basis, where each method gives its lowest. They all start from r²SCAN's orbitals, so they can miss a state that it puts higher or lacks, as where Hartree–Fock would part the two spins further, or slide into another of the same symmetry. No solution's stability was tested, so one may be a saddle point, and too high. For each free atom, up to eight within 2 eV were run in every method. A d-block atom was also run from every high-spin filling of its s and d orbitals, and of their hybrids. Under about 100 eV, Hartree–Fock then made a like search of its own for the pair, and gives the lower of its two results. MP2 and CCSD(T) weren't run on that search's states.", "correlated_methods": "CCSD(T) is unrestricted MP2 in the triple-zeta basis, plus the difference between CCSD(T) and MP2 in the double-zeta one, without its highest empty orbitals. For the pair it's the lowest over the configurations that are lowest in r²SCAN, ωB97M-V or MP2. A run with an amplitude over 0.6 has broken down, and isn't counted, for the pair or for an atom. CCSD(T) also needs the same Hartree–Fock determinant in both bases. So under 100 eV it isn't given where a jump in the difference between their MP2 correlation energies suggests otherwise, as at about 0.2% of points. MP2 and CCSD(T) correlate the outer 17 of the 131 electrons, and are given only at distances where a gap still lies between those and the rest. In MP2 tests of four heavy pairs that freeze shallow shells, that raised the repulsion by up to 4% at 20 to 110 eV, and by up to 16% at a few eV.", "formulas": "ZBL, Kr–C and Molière aren't calculations of this pair. They're the general screened Coulomb formulas that simulators of sputtering and implantation use, with the last two on Firsov's screening length, as in SDTrimSP's manual (Mutzke et al., report IPP 2019-02).", "numerical_checks": "A sample of 89 pairs was searched again, about twice as widely. Atoms with open d shells are the hardest to search, and there is one such atom in 39 of those pairs, and two in 14. Of the sample's 1845 distances, the second search was over 0.05 eV lower at 5 (at worst by 0.08 eV, for Mg–La at 2.2 Å, or 4% of its energy of 2.11 eV), and the first at 4 (at worst by 0.12 eV, for Br–Zr at 2 Å, or 7.1% of its energy of -1.67 eV). At 24 test geometries of 12 pairs, a much finer grid, exact integrals on the same density, and dropping fewer nearly dependent functions each moved r²SCAN's repulsion by at most 0.004 eV, and at most 0.7%.", "lab_check": "This sort of pair hasn't been checked against measurements, which we have only for pairs of noble gases. Pairs of noble gases missed our check against 26 curves of 14 pairs, which were fitted to the scattering of fast beams between 1954 and 1974, and mostly come from one review (Leonas, Sov. Phys. Usp. 15, 266 (1973)). At the middles of those curves, from 0.4 to 78 eV, r²SCAN's closest approach is off by a mean 5.4% (the mark was 5%, the signed mean is +3.7% and the worst 13%), CCSD(T)'s by 5.4% and the ZBL formula's by 9.7%. In its changes between pairs, of a mean 0.61 Å, r²SCAN is off by 21% (the mark was a third), with the right sign in 219 of the 222 over 0.1 Å.", "doubts": ["All the methods lack spin–orbit coupling, which is strong in Pt. In rough tests of six pairs with W, Pt, Pb or Bi (smeared r²SCAN without spin, in the double-zeta basis), it raised the repulsion by 8 to 48% at 2 to 5 eV, and moved it by up to 5% near 35 eV, and by at most 0.6% over 200 eV. So the last few eV are probably too low, and the free atom's spin needn't be the real one's.", "Some of these results are doubtful; see the notes after them."], "free_atoms_in_r²SCAN": {"I": {"spin": 1, "highest_filled_level_eV": -7.0}, "Pt": {"spin": 2, "highest_filled_level_eV": -5.54}}, "energies_eV": [{"distance_Å": 0.4, "r²SCAN": 8803.6, "LDA": 8781.4, "PBE0": 8798.2, "ωB97M-V": 8803.0, "Hartree–Fock": 8813.3, "ZBL": 9783.0, "Kr–C": 8451.4, "Molière": 10284.1}, {"distance_Å": 0.45, "r²SCAN": 6136.6, "LDA": 6118.2, "PBE0": 6132.8, "ωB97M-V": 6136.9, "Hartree–Fock": 6147.0, "MP2": 6143.7, "CCSD(T)": 6144.3, "ZBL": 6882.4, "Kr–C": 5865.9, "Molière": 7413.3}, {"distance_Å": 0.5, "r²SCAN": 4432.9, "LDA": 4416.9, "PBE0": 4430.2, "ωB97M-V": 4434.0, "Hartree–Fock": 4444.9, "MP2": 4441.1, "CCSD(T)": 4441.8, "ZBL": 4953.3, "Kr–C": 4164.5, "Molière": 5423.7}, {"distance_Å": 0.6, "r²SCAN": 2478.7, "LDA": 2466.3, "PBE0": 2477.7, "ωB97M-V": 2480.9, "Hartree–Fock": 2493.2, "MP2": 2489.2, "CCSD(T)": 2489.8, "ZBL": 2704.8, "Kr–C": 2213.9, "Molière": 2996.9}, {"distance_Å": 0.7, "r²SCAN": 1432.1, "LDA": 1421.7, "PBE0": 1431.7, "ωB97M-V": 1434.3, "Hartree–Fock": 1447.0, "MP2": 1439.8, "CCSD(T)": 1441.6, "ZBL": 1557.2, "Kr–C": 1241.0, "Molière": 1706.1}, {"distance_Å": 0.8, "r²SCAN": 853.8, "LDA": 845.9, "PBE0": 853.8, "ωB97M-V": 855.7, "Hartree–Fock": 865.0, "MP2": 859.9, "CCSD(T)": 861.3, "ZBL": 932.9, "Kr–C": 722.1, "Molière": 992.0}, {"distance_Å": 0.9, "r²SCAN": 529.3, "LDA": 522.9, "PBE0": 529.3, "ωB97M-V": 530.7, "Hartree–Fock": 538.2, "MP2": 534.2, "CCSD(T)": 535.3, "ZBL": 576.9, "Kr–C": 431.5, "Molière": 586.1}, {"distance_Å": 1.0, "r²SCAN": 335.1, "LDA": 329.8, "PBE0": 335.2, "ωB97M-V": 336.5, "Hartree–Fock": 343.5, "MP2": 339.2, "CCSD(T)": 340.3, "ZBL": 366.5, "Kr–C": 263.0, "Molière": 350.6}, {"distance_Å": 1.1, "r²SCAN": 213.1, "LDA": 208.8, "PBE0": 213.2, "ωB97M-V": 214.2, "Hartree–Fock": 219.7, "MP2": 215.7, "CCSD(T)": 216.8, "ZBL": 238.4, "Kr–C": 162.6, "Molière": 211.8}, {"distance_Å": 1.2, "r²SCAN": 136.1, "LDA": 132.7, "PBE0": 136.3, "ωB97M-V": 137.1, "Hartree–Fock": 141.5, "MP2": 137.7, "CCSD(T)": 138.7, "ZBL": 158.5, "Kr–C": 101.6, "Molière": 129.1}, {"distance_Å": 1.3, "r²SCAN": 86.62, "LDA": 83.62, "PBE0": 86.79, "ωB97M-V": 87.53, "Hartree–Fock": 91.51, "MP2": 87.43, "CCSD(T)": 88.48, "ZBL": 107.4, "Kr–C": 64.06, "Molière": 79.18}, {"distance_Å": 1.4, "r²SCAN": 54.33, "LDA": 51.81, "PBE0": 54.53, "ωB97M-V": 55.15, "Hartree–Fock": 58.59, "MP2": 54.66, "CCSD(T)": 55.65, "ZBL": 74.04, "Kr–C": 40.67, "Molière": 48.87}, {"distance_Å": 1.5, "r²SCAN": 33.48, "LDA": 31.32, "PBE0": 33.71, "ωB97M-V": 34.24, "Hartree–Fock": 37.34, "MP2": 33.53, "CCSD(T)": 34.47, "ZBL": 51.86, "Kr–C": 25.97, "Molière": 30.32}, {"distance_Å": 1.6, "r²SCAN": 19.93, "LDA": 18.03, "PBE0": 20.18, "ωB97M-V": 20.65, "Hartree–Fock": 23.51, "MP2": 19.83, "CCSD(T)": 20.7, "ZBL": 36.85, "Kr–C": 16.66, "Molière": 18.89}, {"distance_Å": 1.8, "r²SCAN": 5.389, "LDA": 3.867, "PBE0": 5.663, "ωB97M-V": 6.025, "Hartree–Fock": 8.568, "MP2": 5.226, "CCSD(T)": 5.928, "ZBL": 19.27, "Kr–C": 6.944, "Molière": 7.418}, {"distance_Å": 2.0, "r²SCAN": -0.549, "LDA": -1.816, "PBE0": -0.27, "ωB97M-V": 0.01, "Hartree–Fock": 2.25, "MP2": -0.506, "CCSD(T)": -0.112, "ZBL": 10.47, "Kr–C": 2.931, "Molière": 2.949}, {"distance_Å": 2.2, "r²SCAN": -2.668, "LDA": -3.747, "PBE0": -2.403, "ωB97M-V": -2.188, "Hartree–Fock": -0.34, "MP2": -2.365, "CCSD(T)": -2.282, "ZBL": 5.855, "Kr–C": 1.249, "Molière": 1.184}], "closest_approach": {"about": "The turning point of a head-on collision with that energy in the centre-of-mass frame, by interpolating each method's energies.", "values": [{"energy_eV": 1, "distance_Å": {"r²SCAN": 1.925, "LDA": 1.877, "PBE0": 1.937, "ωB97M-V": 1.95, "Hartree–Fock": 2.064, "MP2": 1.923, "CCSD(T)": 1.944, "ZBL": 2.849, "Kr–C": 2.253, "Molière": 2.237}, "formulas'_errors_in_%_of_r²SCAN's_distance": {"ZBL": 48.0, "Kr–C": 17.0, "Molière": 16.2}, "of_the_methods_but_Hartree–Fock": {"spread_in_%_of_r²SCAN's_distance": 3.8, "against_ZBL": "all stop the atoms closer together"}}, {"energy_eV": 3, "distance_Å": {"r²SCAN": 1.86, "LDA": 1.821, "PBE0": 1.867, "ωB97M-V": 1.877, "Hartree–Fock": 1.967, "MP2": 1.856, "CCSD(T)": 1.874, "ZBL": 2.439, "Kr–C": 1.995, "Molière": 1.996}, "formulas'_errors_in_%_of_r²SCAN's_distance": {"ZBL": 31.2, "Kr–C": 7.3, "Molière": 7.4}, "of_the_methods_but_Hartree–Fock": {"spread_in_%_of_r²SCAN's_distance": 3.0, "against_ZBL": "all stop the atoms closer together"}}, {"energy_eV": 10, "distance_Å": {"r²SCAN": 1.715, "LDA": 1.691, "PBE0": 1.72, "ωB97M-V": 1.726, "Hartree–Fock": 1.772, "MP2": 1.712, "CCSD(T)": 1.725, "ZBL": 2.016, "Kr–C": 1.716, "Molière": 1.736}, "formulas'_errors_in_%_of_r²SCAN's_distance": {"ZBL": 17.5, "Kr–C": 0.1, "Molière": 1.2}, "of_the_methods_but_Hartree–Fock": {"spread_in_%_of_r²SCAN's_distance": 2.0, "against_ZBL": "all stop the atoms closer together"}}, {"energy_eV": 30, "distance_Å": {"r²SCAN": 1.522, "LDA": 1.508, "PBE0": 1.523, "ωB97M-V": 1.527, "Hartree–Fock": 1.548, "MP2": 1.522, "CCSD(T)": 1.528, "ZBL": 1.662, "Kr–C": 1.468, "Molière": 1.502}, "formulas'_errors_in_%_of_r²SCAN's_distance": {"ZBL": 9.2, "Kr–C": -3.6, "Molière": -1.3}, "of_the_methods_but_Hartree–Fock": {"spread_in_%_of_r²SCAN's_distance": 1.3, "against_ZBL": "all stop the atoms closer together"}}, {"energy_eV": 100, "distance_Å": {"r²SCAN": 1.268, "LDA": 1.262, "PBE0": 1.269, "ωB97M-V": 1.27, "Hartree–Fock": 1.28, "MP2": 1.271, "CCSD(T)": 1.273, "ZBL": 1.319, "Kr–C": 1.203, "Molière": 1.252}, "formulas'_errors_in_%_of_r²SCAN's_distance": {"ZBL": 4.0, "Kr–C": -5.1, "Molière": -1.3}, "of_the_methods_but_Hartree–Fock": {"spread_in_%_of_r²SCAN's_distance": 0.9, "against_ZBL": "all stop the atoms closer together"}}, {"energy_eV": 300, "distance_Å": {"r²SCAN": 1.024, "LDA": 1.021, "PBE0": 1.024, "ωB97M-V": 1.025, "Hartree–Fock": 1.03, "MP2": 1.027, "CCSD(T)": 1.028, "ZBL": 1.046, "Kr–C": 0.973, "Molière": 1.031}, "formulas'_errors_in_%_of_r²SCAN's_distance": {"ZBL": 2.1, "Kr–C": -5.0, "Molière": 0.6}, "of_the_methods_but_Hartree–Fock": {"spread_in_%_of_r²SCAN's_distance": 0.7, "against_ZBL": "all stop the atoms closer together"}}, {"energy_eV": 1000, "distance_Å": {"r²SCAN": 0.769, "LDA": 0.767, "PBE0": 0.769, "ωB97M-V": 0.769, "Hartree–Fock": 0.771, "MP2": 0.77, "CCSD(T)": 0.77, "ZBL": 0.786, "Kr–C": 0.739, "Molière": 0.799}, "formulas'_errors_in_%_of_r²SCAN's_distance": {"ZBL": 2.3, "Kr–C": -3.8, "Molière": 3.9}, "of_the_methods_but_Hartree–Fock": {"spread_in_%_of_r²SCAN's_distance": 0.4, "against_ZBL": "all stop the atoms closer together"}}, {"energy_eV": 3000, "distance_Å": {"r²SCAN": 0.566, "LDA": 0.565, "PBE0": 0.566, "ωB97M-V": 0.566, "Hartree–Fock": 0.567, "MP2": 0.567, "CCSD(T)": 0.567, "ZBL": 0.582, "Kr–C": 0.551, "Molière": 0.6}, "formulas'_errors_in_%_of_r²SCAN's_distance": {"ZBL": 2.8, "Kr–C": -2.7, "Molière": 6.0}, "of_the_methods_but_Hartree–Fock": {"spread_in_%_of_r²SCAN's_distance": 0.3, "against_ZBL": "all stop the atoms closer together"}}]}, "momentum_transfer_cross_section": {"about": "The classical scattering integral of 1 − cos θ over the impact area, at that energy in the centre-of-mass frame, by our own quadrature. A calculated curve counts only where it's positive, so the pair's attraction is left out. The nuclear stopping is the energy that the moving atom loses to one at rest, integrated over the impact area, and so is that area times half its loss in a head-on collision. It's for the elements' mean masses, and leaves out electronic stopping.", "values": [{"energy_eV": 100, "area_Å²": {"r²SCAN": 5.71, "LDA": 5.65, "PBE0": 5.72, "ωB97M-V": 5.73, "Hartree–Fock": 5.82, "MP2": 5.73, "CCSD(T)": 5.75, "ZBL": 6.26, "Kr–C": 5.12, "Molière": 5.47}, "formulas'_errors_in_%_of_r²SCAN's_area": {"ZBL": 9.5, "Kr–C": -10.4, "Molière": -4.2}, "nuclear_stopping": {"I on Pt": {"energy_in_the_laboratory_eV": 165, "eV_Å²": {"r²SCAN": 450.0, "ZBL": 493.0}}, "Pt on I": {"energy_in_the_laboratory_eV": 254, "eV_Å²": {"r²SCAN": 692.0, "ZBL": 758.0}}}}, {"energy_eV": 300, "area_Å²": {"r²SCAN": 3.84, "LDA": 3.81, "PBE0": 3.84, "ωB97M-V": 3.85, "Hartree–Fock": 3.88, "MP2": 3.86, "CCSD(T)": 3.87, "ZBL": 4.0, "Kr–C": 3.43, "Molière": 3.79}, "formulas'_errors_in_%_of_r²SCAN's_area": {"ZBL": 4.2, "Kr–C": -10.7, "Molière": -1.2}, "nuclear_stopping": {"I on Pt": {"energy_in_the_laboratory_eV": 495, "eV_Å²": {"r²SCAN": 908.0, "ZBL": 946.0}}, "Pt on I": {"energy_in_the_laboratory_eV": 761, "eV_Å²": {"r²SCAN": 1400.0, "ZBL": 1450.0}}}}, {"energy_eV": 1000, "area_Å²": {"r²SCAN": 2.24, "LDA": 2.23, "PBE0": 2.24, "ωB97M-V": 2.24, "Hartree–Fock": 2.25, "MP2": 2.25, "CCSD(T)": 2.25, "ZBL": 2.32, "Kr–C": 2.04, "Molière": 2.35}, "formulas'_errors_in_%_of_r²SCAN's_area": {"ZBL": 3.6, "Kr–C": -8.7, "Molière": 5.2}, "nuclear_stopping": {"I on Pt": {"energy_in_the_laboratory_eV": 1651, "eV_Å²": {"r²SCAN": 1770.0, "ZBL": 1830.0}}, "Pt on I": {"energy_in_the_laboratory_eV": 2537, "eV_Å²": {"r²SCAN": 2710.0, "ZBL": 2810.0}}}}, {"energy_eV": 3000, "area_Å²": {"r²SCAN": 1.26, "LDA": 1.26, "PBE0": 1.26, "ωB97M-V": 1.26, "Hartree–Fock": 1.26, "MP2": 1.26, "CCSD(T)": 1.26, "ZBL": 1.32, "Kr–C": 1.17, "Molière": 1.39}, "formulas'_errors_in_%_of_r²SCAN's_area": {"ZBL": 4.6, "Kr–C": -6.7, "Molière": 10.4}, "nuclear_stopping": {"I on Pt": {"energy_in_the_laboratory_eV": 4952, "eV_Å²": {"r²SCAN": 2980.0, "ZBL": 3110.0}}, "Pt on I": {"energy_in_the_laboratory_eV": 7612, "eV_Å²": {"r²SCAN": 4580.0, "ZBL": 4790.0}}}}]}, "electronic_states": {"about": "In r²SCAN. The screening is the energy as a share of the bare nuclei's repulsion. The spin is the excess of electrons with one spin over those with the other, or 2S. Where S² is well over S(S + 1), the determinant mixes several spin states, and its spin needn't be the true ground state's. Other methods' spins are given where their lowest configuration's differs. A dipole is positive if the second atom's end is. The next configuration's energy is over the lowest's, and is given only where one that was run lies within 1 eV. It has to differ in its numbers of σ, π, δ or φ electrons, or of doubly filled orbitals.", "values": [{"distance_Å": 0.4, "screening": 0.0592, "electrons": "46 σ, 53 π, 24 δ, 8 φ", "spin": 1, "S²": 0.77, "highest_filled_level_eV": -3.85, "dipole_D": -1.28, "next_configuration_eV": 0.59, "starts_tried": 11}, {"distance_Å": 0.45, "screening": 0.0464, "electrons": "46 σ, 53 π, 24 δ, 8 φ", "spin": 1, "S²": 0.76, "highest_filled_level_eV": -2.82, "dipole_D": -1.8, "starts_tried": 10}, {"distance_Å": 0.5, "screening": 0.0372, "electrons": "46 σ, 53 π, 24 δ, 8 φ", "spin": 1, "S²": 0.76, "highest_filled_level_eV": -2.59, "dipole_D": -2.01, "next_configuration_eV": 0.62, "starts_tried": 11}, {"distance_Å": 0.6, "screening": 0.025, "electrons": "46 σ, 53 π, 25 δ, 7 φ", "spin": 3, "S²": 3.76, "highest_filled_level_eV": -3.26, "dipole_D": -1.76, "next_configuration_eV": 0.29, "starts_tried": 25}, {"distance_Å": 0.7, "screening": 0.0168, "electrons": "46 σ, 56 π, 25 δ, 4 φ", "spin": 1, "S²": 0.76, "highest_filled_level_eV": -3.09, "dipole_D": -2.95, "next_configuration_eV": 0.35, "starts_tried": 18}, {"distance_Å": 0.8, "screening": 0.0115, "electrons": "46 σ, 56 π, 25 δ, 4 φ", "spin": 1, "S²": 0.75, "highest_filled_level_eV": -1.25, "dipole_D": -2.4, "next_configuration_eV": 0.18, "starts_tried": 10}, {"distance_Å": 0.9, "screening": 0.008, "electrons": "47 σ, 56 π, 24 δ, 4 φ", "spin": 1, "S²": 0.75, "highest_filled_level_eV": -1.71, "dipole_D": 5.66, "next_configuration_eV": 0.7, "starts_tried": 8}, {"distance_Å": 1.0, "screening": 0.00563, "electrons": "47 σ, 56 π, 24 δ, 4 φ", "spin": 1, "S²": 0.75, "highest_filled_level_eV": -2.6, "dipole_D": -1.95, "starts_tried": 8}, {"distance_Å": 1.1, "screening": 0.00394, "electrons": "47 σ, 56 π, 24 δ, 4 φ", "spin": 1, "S²": 0.75, "highest_filled_level_eV": -4.86, "dipole_D": -1.73, "starts_tried": 7}, {"distance_Å": 1.2, "screening": 0.00274, "electrons": "47 σ, 56 π, 24 δ, 4 φ", "spin": 1, "S²": 0.75, "highest_filled_level_eV": -6.0, "dipole_D": -0.73, "next_configuration_eV": 0.94, "starts_tried": 6}, {"distance_Å": 1.3, "screening": 0.00189, "electrons": "48 σ, 55 π, 24 δ, 4 φ", "spin": 1, "S²": 0.75, "highest_filled_level_eV": -5.5, "dipole_D": -0.2, "next_configuration_eV": 0.81, "starts_tried": 6}, {"distance_Å": 1.4, "screening": 0.00128, "electrons": "48 σ, 55 π, 24 δ, 4 φ", "spin": 1, "S²": 0.76, "highest_filled_level_eV": -5.26, "dipole_D": 0.35, "starts_tried": 8}, {"distance_Å": 1.5, "screening": 0.000844, "electrons": "48 σ, 55 π, 24 δ, 4 φ", "spin": 1, "S²": 0.76, "highest_filled_level_eV": -5.14, "dipole_D": 0.66, "starts_tried": 11}, {"distance_Å": 1.6, "screening": 0.000536, "electrons": "48 σ, 55 π, 24 δ, 4 φ", "spin": 1, "S²": 0.76, "highest_filled_level_eV": -5.1, "dipole_D": 0.8, "starts_tried": 12}, {"distance_Å": 1.8, "screening": 0.000163, "electrons": "48 σ, 55 π, 24 δ, 4 φ", "spin": 1, "S²": 0.76, "highest_filled_level_eV": -5.17, "dipole_D": 0.82, "starts_tried": 12}, {"distance_Å": 2.0, "screening": -1.84e-05, "electrons": "48 σ, 55 π, 24 δ, 4 φ", "spin": 1, "S²": 0.76, "highest_filled_level_eV": -5.35, "dipole_D": 0.79, "starts_tried": 14}, {"distance_Å": 2.2, "screening": -9.86e-05, "electrons": "48 σ, 55 π, 24 δ, 4 φ", "spin": 1, "S²": 0.77, "highest_filled_level_eV": -5.55, "dipole_D": 0.92, "next_configuration_eV": 0.55, "starts_tried": 14}]}, "convergence_with_the_basis": [{"distance_Å": 0.6, "r²SCAN_eV": {"double_zeta": 2520.5, "triple_zeta": 2478.7, "quadruple_zeta": 2467.1}, "triple_over_quadruple_in_%": 0.5}, {"distance_Å": 1.0, "r²SCAN_eV": {"double_zeta": 341.0, "triple_zeta": 335.1, "quadruple_zeta": 333.1}, "triple_over_quadruple_in_%": 0.6}, {"distance_Å": 1.5, "r²SCAN_eV": {"double_zeta": 34.27, "triple_zeta": 33.48, "quadruple_zeta": 33.22}, "triple_over_quadruple_in_%": 0.8}, {"distance_Å": 1.8, "r²SCAN_eV": {"double_zeta": 5.626, "triple_zeta": 5.389, "quadruple_zeta": 5.282}, "triple_over_quadruple_in_%": 2.0}], "against_VASP": {"about": "How close VASP's PAW files can come. These are other runs than those above: r²SCAN without spin and with Fermi smearing of 0.3 eV, for the pair and its atoms, so that both codes treat spin and occupations alike. The values are free energies. VASP had its PBE-made files, a cubic box of 11 Å and the stated cutoff. Its error is against PySCF with all electrons, and includes those of its frozen cores, its overlapping spheres, its cutoff and its box, and that of PySCF's basis. The box's reached 3.5% in tests with Cs, at 3 eV. VASP's error is given as a percentage only where the all-electron repulsion is over 3 eV. A null is a run that didn't converge or finish, as VASP's may not where its spheres overlap far.", "values": [{"distance_Å": 1.1, "all_electrons_eV": 213.8, "VASP_eV": {"I and Pt at 400 eV": 91.36, "I and Pt_pv at 400 eV": 123.7, "I_sv_GW and Pt_sv_GW at 900 eV": 235.5}, "error_in_%": {"I and Pt at 400 eV": -57.3, "I and Pt_pv at 400 eV": -42.1, "I_sv_GW and Pt_sv_GW at 900 eV": 10.1}}, {"distance_Å": 1.2, "all_electrons_eV": 136.7, "VASP_eV": {"I and Pt at 400 eV": 68.4, "I and Pt_pv at 400 eV": 89.2, "I_sv_GW and Pt_sv_GW at 900 eV": 146.9}, "error_in_%": {"I and Pt at 400 eV": -50.0, "I and Pt_pv at 400 eV": -34.7, "I_sv_GW and Pt_sv_GW at 900 eV": 7.5}}, {"distance_Å": 1.3, "all_electrons_eV": 86.83, "VASP_eV": {"I and Pt at 400 eV": 51.57, "I and Pt_pv at 400 eV": 63.9, "I_sv_GW and Pt_sv_GW at 900 eV": 91.83}, "error_in_%": {"I and Pt at 400 eV": -40.6, "I and Pt_pv at 400 eV": -26.4, "I_sv_GW and Pt_sv_GW at 900 eV": 5.8}}, {"distance_Å": 1.4, "all_electrons_eV": 54.56, "VASP_eV": {"I and Pt at 400 eV": 37.96, "I and Pt_pv at 400 eV": 44.19, "I_sv_GW and Pt_sv_GW at 900 eV": 56.93}, "error_in_%": {"I and Pt at 400 eV": -30.4, "I and Pt_pv at 400 eV": -19.0, "I_sv_GW and Pt_sv_GW at 900 eV": 4.4}}, {"distance_Å": 1.5, "all_electrons_eV": 33.72, "VASP_eV": {"I and Pt at 400 eV": 26.39, "I and Pt_pv at 400 eV": 29.17, "I_sv_GW and Pt_sv_GW at 900 eV": 34.68}, "error_in_%": {"I and Pt at 400 eV": -21.7, "I and Pt_pv at 400 eV": -13.5, "I_sv_GW and Pt_sv_GW at 900 eV": 2.9}}, {"distance_Å": 1.6, "all_electrons_eV": 20.17, "VASP_eV": {"I and Pt at 400 eV": 17.01, "I and Pt_pv at 400 eV": 18.17, "I_sv_GW and Pt_sv_GW at 900 eV": 20.49}, "error_in_%": {"I and Pt at 400 eV": -15.7, "I and Pt_pv at 400 eV": -9.9, "I_sv_GW and Pt_sv_GW at 900 eV": 1.6}}, {"distance_Å": 1.8, "all_electrons_eV": 5.62, "VASP_eV": {"I and Pt at 400 eV": 4.966, "I and Pt_pv at 400 eV": 5.15, "I_sv_GW and Pt_sv_GW at 900 eV": 5.594}, "error_in_%": {"I and Pt at 400 eV": -11.6, "I and Pt_pv at 400 eV": -8.4, "I_sv_GW and Pt_sv_GW at 900 eV": -0.5}}, {"distance_Å": 2.0, "all_electrons_eV": -0.34, "VASP_eV": {"I and Pt at 400 eV": -0.503, "I and Pt_pv at 400 eV": -0.501, "I_sv_GW and Pt_sv_GW at 900 eV": -0.376}}, {"distance_Å": 2.2, "all_electrons_eV": -2.507, "VASP_eV": {"I and Pt at 400 eV": -2.545, "I and Pt_pv at 400 eV": -2.566, "I_sv_GW and Pt_sv_GW at 900 eV": -2.519}}, {"distance_Å": 2.4, "all_electrons_eV": -3.017, "VASP_eV": {"I and Pt at 400 eV": -3.015, "I and Pt_pv at 400 eV": -3.027, "I_sv_GW and Pt_sv_GW at 900 eV": -3.013}}]}, "notes_on_the_results": {"doubts": ["At 0.6 Å a coupled-cluster amplitude is over 0.25, so one determinant describes the pair poorly, and MP2 and CCSD(T) are less sure there."]}, "run_times": ["a free atom's levels in PySCF, in r²SCAN and then Hartree–Fock, to choose its frozen core, 2 runs (1 atoms): 10 s each on 16 vCPUs (AMD EPYC).", "all-electron runs of a free atom in PySCF: a search of its configurations in r²SCAN, and then LDA, PBE0, ωB97M-V, Hartree–Fock, MP2 and CCSD(T), 2 runs (1 atoms): 36 to 421 s each on 16 vCPUs (AMD EPYC).", "all-electron runs of the pair at each distance in PySCF: a search of its configurations in r²SCAN, and then LDA, PBE0, ωB97M-V, Hartree–Fock, MP2 and CCSD(T) (2 atoms): 5,562 s on 32 vCPUs (AMD EPYC).", "a search of the pair's configurations, in all-electron Hartree–Fock in PySCF (2 atoms): 3,767 s on 32 vCPUs (AMD EPYC).", "all-electron runs of a free atom in PySCF, from each high-spin filling of its s and d orbitals: r²SCAN, LDA, PBE0, ωB97M-V, Hartree–Fock, MP2 and CCSD(T) (1 atoms): 360 s on 16 vCPUs (AMD EPYC).", "all-electron r²SCAN single points without spin in PySCF, of the pair and its atoms (2 atoms): 300 s on 16 vCPUs (AMD EPYC)."]}